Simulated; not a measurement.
{"formula": "Ag2Sc2US6", "space_group": "C2/m", "property": "relaxed structure and formation energy", "method": {"name": "r²SCAN", "program": "dft", "known_error": "On compounds of Pa to Cm in our tests, with or without rVV10, it missed over 50 measured formation enthalpies by 0.07 to 0.08 eV per atom and 147 volumes by 2.2% on average. Its competing phases and elements may have used any of our builds. Put on one zero, their energies agreed within 0.13 meV per atom in nine of ten, but about one magnetic run in fifty ended in another state."}, "notes": ["A learned potential took the relaxation's first steps, and DFT finished it. No distortion of lower symmetry was looked for, except any that an order of spins or orbitals brings, so the crystal may be unstable against one.", "The values with spin–orbit coupling rest on a further run, with no atom moved and the spins started along c. All the others leave it out. With Pa to Cm we haven't tested the coupling's effect on the formation energy against measurement, and it can differ much between functionals and between programs.", "The hull is built from a list of measured and predicted phases of these elements, in the same method. Most of those were relaxed by a learned potential and then loosely by DFT, which in a few left the potential's cell as it was.", "In our tests the cohesive energies of 22 transition metals missed by 0.4 eV per atom on average, and a compound carries its elements' errors in proportion.", "In our tests the cohesive energies of Th to Cm missed by up to 1 eV per atom.", "A label such as S1 counts that element's sites, in the structure's order.", "Our list of phases has no other structure of this formula, so none was compared.", "A partly filled 5f shell has several states in r²SCAN, and a calculation can end in one that is up to 0.1 eV per atom above the lowest, with another gap and another ranking of the magnetic orders. An order of the 5f electrons can distort a crystal far more here than it really does: in our tests it strained a cubic one by 3.5%.", "The moments on uranium are the spins alone, without the orbital moment, which opposes the spin and is usually as large or larger. The real moments on uranium, and their order, may be quite different, or they may vanish.", "Uranium has no stable isotope, so this crystal is radioactive.", "Its gap is called direct or indirect in the zone of the magnetic cell, which is twice as large as the crystal's primitive cell and folds its bands. r²SCAN puts the filled 5f levels of uranium too high and the empty ones too low, so the real gap may be much wider than r²SCAN's.", "r²SCAN can choose the wrong magnetic order, or give one to a crystal that really has none."], "values": {"formation_energy_eV_per_atom": -1.517, "energy_above_hull_meV_per_atom": 21, "cohesive_energy_eV_per_atom": 4.88, "band_gap_eV": 0.86, "gap_is_direct": false, "least_direct_gap_eV": 0.88, "density_g_per_cm3": 4.83, "volume_Å3_per_atom": 22.98, "magnetic_order": "antiferromagnetic", "kind_of_order_is_decided_in_this_method": true, "net_moment_μB_per_formula_unit": 0.0, "formation_energy_with_spin_orbit_eV_per_atom": -1.517, "band_gap_with_spin_orbit_eV": 0.78, "dimensions_of_bonding": 3, "is_polar": false, "nearest_neighbours_Å": {"Ag–S": 2.46, "Sc–S": 2.59, "U–S": 2.7}, "neighbours": {"Ag": "4 S (1 at 2.46, 2 at 2.55 and 1 at 3.07 Å), 1 Ag at 3.05 Å and 1 U at 3.40 Å [AgS₄, with angles of 83, 94, 102 and 129°]", "Sc": "6 S (2 at 2.59 and 4 at 2.60 Å) [ScS₆ octahedron, angles 82 to 95°]", "U": "6 S (4 at 2.70 and 2 at 2.74 Å) and 2 Ag at 3.40 Å [US₆ octahedron, angles 84 to 96°]", "S1": "2 Ag at 2.46 and 3.07 Å, 2 Sc at 2.60 Å and 1 U at 2.74 Å", "S2": "1 Ag at 2.55 Å, 2 Sc at 2.59 and 2.60 Å and 1 U at 2.70 Å"}, "shortest_distances_of_other_pairs_Å": {"Sc–U": 3.8, "Sc–Sc": 3.84, "Ag–Sc": 3.9}, "lowest_mixture_of_other_formulas": [{"formula": "AgScUS4", "space_group": "Imma", "share_of_atoms": 0.636, "formation_energy_eV_per_atom": -1.601, "structure_is_from": "Alexandria"}, {"formula": "AgScS2", "space_group": "R3m", "share_of_atoms": 0.364, "formation_energy_eV_per_atom": -1.428, "structure_is_from": "the Materials Project"}], "energy_above_that_mixture_meV_per_atom": 21}, "structure": {"cell": {"a": 6.728, "b": 11.523, "c": 6.537, "beta": 86.09}, "sites": [["Ag", "4i", -0.225, 0, 0.0499], ["Sc", "4h", 0, 0.3301, 0.5], ["U", "2c", 0, 0, 0.5], ["S", "4i", 0.3651, 0, 0.2875], ["S", "8j", 0.1608, 0.1718, 0.7171]], "relaxed_in": "r²SCAN", "before_relaxation": {"source": "a calculated one from the Alexandria database", "space_group": "C2/m", "cell": {"a": 6.655, "b": 11.573, "c": 6.553, "beta": 97.54}, "sites": [["Ag", "4g", 0, 0.1273, 0], ["Sc", "4h", 0, 0.3367, 0.5], ["U", "2c", 0, 0, 0.5], ["S", "4i", 0.3112, 0, 0.2808], ["S", "8j", 0.1987, 0.1736, 0.7154]]}}, "notes_on_the_results": {"notes": ["Through its 4 S, Ag shares edges with 1 Ag, 2 Sc and 1 U, and corners with 4 Sc and 2 U. Through its 6 S, Sc shares edges with 2 Ag, 3 Sc and 3 U, and corners with 4 Ag. Through its 6 S, U shares edges with 2 Ag and 6 Sc, and corners with 4 Ag.", "The formation energy is relative to fcc Ag, hcp Sc (ferromagnetic in r²SCAN, unlike the real metal; the moments lower that metal by about 40 meV per Sc atom), α-U and orthorhombic S₈."]}, "run_times": {"relaxation_and_ground_state": ["The learned potential PET-OMat, first guess at the structure, which DFT may not use (11 atoms): 8 s on 4 vCPUs (Intel Xeon).", "r²SCAN single point, 6 runs (11 atoms): from 16 s (80 k-points, light settings) to 51 s (96 k-points, spin-polarised, light settings) on 4 vCPUs, summing to 2.8 min.", "r²SCAN single point, 18 runs (spin-polarised): from 16 s (11 atoms, 180 k-points, light settings) to 92 s (22 atoms, 96 k-points, light settings) on 16 vCPUs (Intel Xeon), summing to 14 min.", "r²SCAN relaxation, 5 runs (spin-polarised): from 97 s (11 atoms, 192 k-points, 2 steps) to 14 min (22 atoms, 50 k-points, 13 steps) on 16 vCPUs (Intel Xeon), summing to 24 min.", "r²SCAN single point with band energies, 3 runs (22 atoms, spin-polarised): from 34 s (32 k-points, bands at 17 k-points) to 84 s (90 k-points, bands at 68 k-points) on 16 vCPUs (Intel Xeon), summing to 2.9 min.", "r²SCAN+SOC single point with band energies (22 atoms, 32 k-points, bands at 17 k-points): 2.2 min on 16 vCPUs (Intel Xeon).", "Together these used 12 vCPU-hours."]}}